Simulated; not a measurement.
{"formula": "W11MoO36", "space_group": "Pmmm", "property": "spin–orbit splittings at the band edges", "method": {"name": "r²SCAN with spin–orbit coupling", "program": "dft", "known_error": "In our tests on 11 semiconductors with no atom heavier than tellurium, r²SCAN's split-off energies were typically 5% under the measured ones (in Carrier and Wei, arXiv:cond-mat/0403409), while its gaps are usually too narrow, and its spin splittings have had only one test against measurement (Sakano et al., arXiv:1205.3005)."}, "notes": ["The bands, and so the gap, were made self-consistent with spin–orbit coupling, with no atom moved.", "The crystal has an inversion, which with time reversal keeps every level twofold, so no band's spins are split.", "But for a few atoms, the crystal's cell is nearly 4 copies of a smaller one. The smaller cell's bands and phonon branches are folded into this one's zone, so a gap may be direct, or a state or mode lie at Γ, only by that folding.", "Coordinates of k are in the reciprocal axes of the conventional cell."], "structure": {"cell": {"a": 3.796, "b": 7.382, "c": 25.565}, "sites": [["W", "1a", 0, 0, 0], ["W", "2r", 0, 0.5, 0.2501], ["W", "4u", 0, 0.2501, 0.3751], ["W", "4u", 0, 0.25, 0.125], ["Mo", "1c", 0, 0, 0.5], ["O", "1b", 0.5, 0, 0], ["O", "1d", 0.5, 0, 0.5], ["O", "2q", 0, 0, 0.1429], ["O", "2q", 0, 0, 0.3572], ["O", "2r", 0, 0.5, 0.1071], ["O", "2r", 0, 0.5, 0.3931], ["O", "2t", 0.5, 0.5, 0.2501], ["O", "4u", 0, 0.1779, 0.4464], ["O", "4u", 0, 0.1787, 0.0536], ["O", "4u", 0, 0.3214, 0.1965], ["O", "4u", 0, 0.3212, 0.3036], ["O", "4v", 0.5, 0.2501, 0.3752], ["O", "4v", 0.5, 0.25, 0.125]], "relaxed_in": "r²SCAN", "starting_structure": "a calculated one from the Materials Project"}, "values": {"r²SCAN_gap_without_the_coupling_eV": 0.84, "r²SCAN_gap_with_the_coupling_eV": 0.79, "valence_top_at": "zone-boundary point k = (0.5, 0, 0)", "conduction_bottom_at": "Γ", "valence_spin_splitting_meV": 0, "valence_spin_splitting_coefficient_α_eV_Å": 0, "conduction_spin_splitting_meV": 0, "conduction_spin_splitting_coefficient_α_eV_Å": 0}, "ground_state": {"method": "r²SCAN", "program": "dft", "energy_above_hull_meV_per_atom": 53, "magnetic_order": "none"}, "notes_on_the_results": {"notes": ["Without the coupling, neither edge is a threefold level that lies clear of the other bands, so no split-off energy is given.", "The remaining notes are on the crystal's structure and ground state.", "At its size, the gap in r²SCAN is typically 20 to 40% too narrow, by our tests, and can be under half the real one."]}, "run_times": {"this_property": ["r²SCAN+SOC single point with band energies (48 atoms, 24 k-points, with a search for the band edges over many further k-points): 71 s on 16 vCPUs (AMD EPYC)."]}}